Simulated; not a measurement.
{"formula": "ThSi", "space_group": "Pnma", "property": "relaxed structure and ground state", "method": {"name": "RPBE", "program": "dft", "in_general": "The crystal is relaxed with density functional theory in a plane-wave PAW code, using RPBE, a GGA functional, with spin. DFT starts from a learned potential's guess (PET-MAD or PET-OMat) where that lies near the starting structure, and from the starting structure too where the guess goes far. A few collinear magnetic orders are tried wherever a moment survives, and the relaxation keeps the starting symmetry unless such an order lowers it. All this is at 0 K, for perfectly ordered crystals, without zero-point energy, spin–orbit coupling, a Hubbard U or long-range dispersion forces."}, "notes": ["Thorium has no stable isotope, so this crystal is radioactive."], "structure": {"cell": {"a": 8.015, "b": 4.153, "c": 5.928}, "sites": [["Th", "4c", 0.1804, 0.25, 0.1244], ["Si", "4c", 0.0379, 0.25, 0.6271]], "relaxed_in": "RPBE", "starting_structure": "a measured one from the Crystallography Open Database", "before_relaxation": {"space_group": "Pnma", "cell": {"a": 7.88, "b": 4.15, "c": 5.89}, "sites": [["Th", "4c", 0.18, 0.25, 0.13], ["Si", "4c", 0.03, 0.25, 0.61]]}}, "values": {"volume_Å3_per_atom": 24.67, "density_g_per_cm3": 8.76, "formation_energy_eV_per_atom": -0.689, "band_gap_eV": 0.0, "magnetic_order": "none"}, "measured": ["Measured at an unlisted temperature: a = 7.880 Å, b = 4.150 Å and c = 5.890 Å (Jacobson et al., Journal of the American Chemical Society 78, 4850, 1956; COD 4124657). The relaxed volume is 2.4% larger. In the measured cell, the relaxed fractional coordinates put every atom within 0.12 Å of its measured place. One Si atom's 2 nearest Si in the measured crystal lie at a mean of 2.49 Å, and in the relaxed one the same atoms lie at a mean of 2.64 Å. Either the calculation or the measurement may be at fault, since published coordinates are often much less sure than the cell."], "notes_on_the_results": {"notes": ["Relaxed ThSi: space group Pnma, 8 atoms in the primitive cell, 24.67 Å³ per atom, 8.76 g/cm³", "Neighbours: Th has 7 Si at 3.07 to 3.23 Å and 6 Th (4 at 3.79 and 2 at 3.85 Å). Si has 2 Si at 2.64 Å (104° apart) and 7 Th at 3.07 to 3.23 Å.", "Formation energy: −0.689 eV per atom, from fcc Th (space group Fm-3m) and Si (space group Fd-3m).", "Magnetism: no moments. No lower state came from starting with parallel or opposed spins.", "Band gap (RPBE): none, so it is a metal. The density of states at the Fermi level, averaged over about 0.1 eV, is 0.65 per eV per atom."]}, "run_times": {"this_calculation": ["RPBE single point, 10 runs (8 atoms): from 7 s (168 k-points, light settings) to 23 s (168 k-points, spin-polarised, light settings) on 4 vCPUs (Intel Xeon), summing to 2.4 min.", "RPBE single point, 2 runs (16 atoms, 105 k-points, spin-polarised, light settings): 11 to 12 s each on 16 vCPUs (Intel Xeon).", "RPBE relaxation (8 atoms, 210 k-points, 6 steps): 14 s on 4 vCPUs (Intel Xeon).", "RPBE single point with band energies (8 atoms, 240 k-points, bands at 212 k-points): 14 s on 4 vCPUs (Intel Xeon).", "Together these used 17 vCPU-minutes."]}}